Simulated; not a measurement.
{"series": "Guests making the same hops into vacancies of amorphous TaC, in which only the guest changes", "guest": "Al", "host": "amorphous TaC", "what": "One Al atom on a site of Ta, hopping into a vacancy of that site's element beside it. A real glass needn't diffuse by vacancies, which can close up, above all when it's warm.", "method": "Plane-wave PAW DFT in our DFT code, in neutral cells at the host's own lattice, with a Gaussian smearing of 0.1 eV and no vibrational terms. r²SCAN relaxed the atoms to about 0.025 eV/Å, and ran climbing-image elastic bands to 0.06, at the one k-point (¼, ¼, ¼) and without the program's default test that a top has only one unstable direction. Its energies are single points with a search for lower electronic states, on a shifted 2×2×2 mesh, with a smooth cutoff centred on 510 eV, and are extrapolated to no smearing. PBEsol and RPBE have the same structures, scaled to the host's volume in that functional, with no relaxation or search of their own, so a very low barrier can come out negative. They start from r²SCAN's state, or for a foreign guest from V to Ni afresh, with a moment on it.", "search": "The learned potential PET-MAD-S 1.6 tried 24 random vacancies, each with up to three of its nearest like atoms. 20 stayed open at both ends of a hop with a barrier, and each took its easiest such hop. r²SCAN ran 12 of them for the host's own atom, and these are among those that it confirmed. So they aren't a fair sample of all its sites, and probably favour that atom over a guest. A guest starts from that atom's band. The potential also relaxed three bowed paths for it, and r²SCAN ran the lowest that went another way, if that was about as low. Other neighbours' hops, and the vacancy's way back round the guest, weren't tried.", "definitions": "The substitution energy is that of exchanging a host atom for the guest, with both elements as reservoirs. It and the binding count from any lower state to which the host relaxed once its atom was put back (host_settled_by_eV). A vacancy's formation energy is against its own element too. The binding is positive where the guest makes the vacancy cheaper to form. The barrier is the path's top over its start. The activation over the host's own atom is the guest's barrier, less that atom's on the same hop and less the binding. An element's reference is its crystal, relaxed in each functional: face-centred cubic Al; body-centred cubic Ta. A rate is (kT/h) exp(−barrier/kT), with that prefactor assumed, for a guest that is already at the start. It ignores the hop back, and so is no rate of diffusion. Neighbours lie within 0.45 Å of the sum of the two covalent radii. Charges and volumes are Bader's, and are null where the program warned of unstable basins at or beside the guest, and for Be, whose charges proved erratic. Moments are Hirshfeld's, and in a host that is otherwise no magnet a small one on the cell alone may be an artefact. atoms_near lists those within 3.6 Å of the guest, by their x, y and z from it in Å. band is at the one k-point, and gives each image's distance of the guest from its start in Å, and its energy in eV. Of the other bands, an unfinished one was usually stopped as too high, so its top is no saddle, and one to no well ends under 0.05 eV below its top. band's_warnings are the program's own codes. estimated_change_at_a_relaxed_volume_eV comes from the pressures and the bulk modulus, and isn't included in any value.", "lab_check": "This sort of host hasn't been checked. In metallic glasses, changes between guests in the main method's mean activation over the host's own atom missed those in measured activation energies of diffusion by 105% of their size.", "known_errors": "Sites differ, and one guest's barriers in one host scatter by a median 60% of their mean. A missed path leaves a barrier too high. Twice as many bowed paths from another seed moved 48 barriers by a mean of 0.000 eV (0.0% of their mean size). Going from the one k-point to the mesh moved 1309 barriers of voids and vacancies by a mean of 0.05 eV (5% of their mean size), and a 3×3×3 mesh then moved 16 voids' barriers by a mean of 0.02 eV (1% of their mean size). VASP's r²SCAN, on the same structures, differed from 23 barriers by a mean of 0.005 eV (0.5% of their mean size). The test of a top's order left 13 voids' barriers unchanged, 12 of them in metallic glasses. Three more, in trial cells of nitrides, gave no comparison, as the repeat found a lower start. No larger cell was tried.", "the_host": {"cells": "3 periodic cells with no surface, chosen from four or five for a low energy and no strong Bragg peak, though so small a cell can be partly ordered or demixed. Learned potentials quenched them from the melt (NEP89, under 1 GPa, at about 800 K/ps; PET-MAD-S 1.6 at about 400 K/ps). The learned PET-MAD-S 1.6 annealed each briefly and kept whichever of 440 or more local disturbances, swaps of unlike atoms among them, lowered it, and r²SCAN relaxed it to about zero stress. Such a glass can still settle further, and a deposited film can be more porous, less pure or crystalline.", "atoms_in_a_cell": {"C": 56, "Ta": 56}, "in_r²SCAN_without_spin": {"density_g_cm3": 13.17, "one_cell's_rough_bulk_modulus_GPa": 240, "states_at_the_Fermi_level_per_eV_and_atom": 0.29, "mean_Bader_charges_e": {"C": -1.66, "Ta": 1.66}}}, "over_the_hops": {"on_Ta_sites": {"substitution_energy_eV": {"count": 4, "mean": {"r²SCAN": 1.79, "PBEsol": 1.86, "RPBE": 1.71}, "r²SCAN's_range": [1.38, 2.2], "r²SCAN's_standard_error": 0.18, "methods'_agreement_beyond_0.05_eV": {"on_each_member's_sign": {"agree": 4, "disagree": 0}, "on_each_pair's_order": {"agree": 6, "disagree": 0}}}, "binding_to_the_vacancy_eV": {"count": 2, "mean": {"r²SCAN": -0.04, "PBEsol": -0.05, "RPBE": -0.03}, "r²SCAN's_range": [-0.44, 0.37], "r²SCAN's_standard_error": 0.41, "methods'_agreement_beyond_0.05_eV": {"on_each_member's_sign": {"agree": 2, "disagree": 0}, "on_each_pair's_order": {"agree": 1, "disagree": 0}}}, "barrier_eV": {"count": 3, "mean": {"r²SCAN": 0.34, "PBEsol": 0.18, "RPBE": 0.25}, "r²SCAN's_range": [0.29, 0.38], "r²SCAN's_standard_error": 0.03, "methods'_agreement_beyond_0.05_eV": {"on_each_member's_sign": {"agree": 3, "disagree": 0}, "on_each_pair's_order": {"agree": 1, "disagree": 0, "too_close_to_tell": 2}}}, "activation_over_the_host's_own_atom_eV": {"count": 2, "mean": {"r²SCAN": -1.11, "PBEsol": -1.19, "RPBE": -1.13}, "r²SCAN's_range": [-1.57, -0.65], "r²SCAN's_standard_error": 0.46, "methods'_agreement_beyond_0.05_eV": {"on_each_member's_sign": {"agree": 2, "disagree": 0}, "on_each_pair's_order": {"agree": 1, "disagree": 0}}}}}, "hops": [{"hop": 1, "cell": 1, "between_sites_of": "Ta", "no_barrier": "The guest hardly rests at its start, as its path rises by under 0.05 eV, on the band or in the single points.", "no_binding": "The guest's places with and without the vacancy are 1.6 Å apart, so the difference between two sites might count as binding.", "doubts": ["At the start, the guest lies over 1 Å from its place in the hop of the host's own atom."], "substitution_energy_eV": {"r²SCAN": 1.65, "PBEsol": 1.69, "RPBE": 1.55}, "barrier_of_the_host's_own_atom_eV": {"r²SCAN": 0.95, "PBEsol": 1.05, "RPBE": 0.99}, "in_r²SCAN": {"with_no_vacancy": {"distance_from_the_site_Å": 0.2, "neighbours": {"C": {"count": 4, "shortest_Å": 2.08, "mean_Å": 2.22}, "Ta": {"count": 9, "shortest_Å": 2.82, "mean_Å": 3.09}}, "charge_e": 2.0, "volume_Å³": 6.6, "moment_μB": 0.0}, "at_the_start": {"neighbours": {"C": {"count": 4, "shortest_Å": 1.95, "mean_Å": 2.11}, "Ta": {"count": 3, "shortest_Å": 2.95, "mean_Å": 3.05}}, "charge_e": 2.32, "volume_Å³": 5.4, "moment_μB": 0.0, "atoms_near": "C -0.20 -0.31 1.91; C -0.50 -1.63 -1.03; C -1.43 1.07 -1.29; C 1.72 1.42 -0.52; C -2.45 0.20 -1.62; Ta 0.05 2.53 -1.51; Ta -0.67 -0.28 -2.94; Ta 1.23 2.68 1.15; C -0.94 2.64 1.68; Ta 0.96 -2.64 -1.86; Ta 2.37 0.49 -2.38; C -0.77 3.29 0.42; Ta -0.23 1.35 3.20; C -3.32 0.09 1.16; Ta -2.18 -0.85 2.65; Ta -1.32 -3.31 0.01"}}}, {"hop": 2, "cell": 2, "between_sites_of": "Ta", "doubts": ["Some of these results are doubtful; see the notes after them."], "barrier_eV": {"r²SCAN": 0.38, "PBEsol": 0.38, "RPBE": 0.37}, "substitution_energy_eV": {"r²SCAN": 1.38, "PBEsol": 1.5, "RPBE": 1.38}, "binding_to_the_vacancy_eV": {"r²SCAN": -0.44, "PBEsol": -0.41, "RPBE": -0.4}, "activation_over_the_host's_own_atom_eV": {"r²SCAN": -0.65, "PBEsol": -0.68, "RPBE": -0.65}, "barrier_of_the_host's_own_atom_eV": {"r²SCAN": 1.48, "PBEsol": 1.48, "RPBE": 1.42}, "vacancy's_formation_energy_with_no_guest_eV": {"r²SCAN": 2.58, "PBEsol": 2.63, "RPBE": 2.32}, "log10_of_the_hop's_rate_per_s": {"100 °C": {"r²SCAN": 7.7, "PBEsol": 7.7, "RPBE": 7.9, "spread": 0.2}, "400 °C": {"r²SCAN": 10.3, "PBEsol": 10.3, "RPBE": 10.4, "spread": 0.1}}, "in_r²SCAN": {"with_no_vacancy": {"distance_from_the_site_Å": 0.2, "neighbours": {"C": {"count": 4, "shortest_Å": 2.08, "mean_Å": 2.12}, "Ta": {"count": 7, "shortest_Å": 2.73, "mean_Å": 2.98}}, "charge_e": 2.32, "volume_Å³": 4.6, "moment_μB": 0.0}, "at_the_start": {"neighbours": {"C": {"count": 5, "shortest_Å": 2.08, "mean_Å": 2.23}, "Ta": {"count": 7, "shortest_Å": 2.84, "mean_Å": 3.06}}, "charge_e": 2.33, "volume_Å³": 4.8, "moment_μB": 0.0, "atoms_near": "C -1.15 1.74 0.05; C 0.21 -0.71 2.00; C 1.81 1.04 0.80; C 0.82 0.49 -2.13; C -0.91 -2.12 -0.52; Ta 0.34 2.39 1.49; Ta 2.39 -0.92 1.32; Ta -1.19 -2.16 1.54; Ta -0.37 -1.67 -2.53; Ta 2.14 1.98 -1.11; C 0.42 1.83 -2.56; Ta 1.14 -3.01 -0.29; C -2.10 -0.30 -2.58; Ta -2.74 1.38 -1.34; C -2.90 -1.03 1.37; Ta -3.01 -1.37 -0.76; Ta 2.67 -0.73 -2.15"}, "at_the_top": {"neighbours": {"C": {"count": 3, "shortest_Å": 1.96, "mean_Å": 2.08}, "Ta": {"count": 6, "shortest_Å": 2.62, "mean_Å": 3.0}}, "charge_e": 2.28, "volume_Å³": 5.3, "moment_μB": 0.0}, "moving_most_across_the_top": "the guest", "jump_Å": 2.63, "neighbours_left_behind": 9, "other_atoms_that_moved_over_1_Å": [], "band": [[0.0, 0.0], [0.3, 0.16], [0.8, 0.34], [1.4, -0.07], [1.9, -0.72], [2.2, -0.78], [2.4, -0.68], [2.5, 0.05], [2.6, -0.3]], "band's_warnings": ["neb_end_point"], "moved_with_spin": false, "rise_in_the_cell's_pressure_from_start_to_top_GPa": 0.25, "estimated_change_at_a_relaxed_volume_eV": {"barrier": 0.02}}, "notes_on_the_results": {"doubts": ["Between its ends the band dips 0.5 eV below both, so the barrier isn't that of leaving the lowest state on the way."]}}, {"hop": 3, "cell": 2, "between_sites_of": "Ta", "barrier_eV": {"r²SCAN": 0.29, "PBEsol": 0.1, "RPBE": 0.13}, "end_over_start_eV": {"r²SCAN": -0.82, "PBEsol": -0.58, "RPBE": -0.73}, "substitution_energy_eV": {"r²SCAN": 1.92, "PBEsol": 1.91, "RPBE": 1.81}, "binding_to_the_vacancy_eV": {"r²SCAN": 0.37, "PBEsol": 0.32, "RPBE": 0.34}, "activation_over_the_host's_own_atom_eV": {"r²SCAN": -1.57, "PBEsol": -1.69, "RPBE": -1.6}, "barrier_of_the_host's_own_atom_eV": {"r²SCAN": 1.49, "PBEsol": 1.47, "RPBE": 1.4}, "vacancy's_formation_energy_with_no_guest_eV": {"PBEsol": 3.8, "RPBE": 3.34}, "log10_of_the_hop's_rate_per_s": {"100 °C": {"r²SCAN": 9.0, "PBEsol": 11.6, "RPBE": 11.1, "spread": 2.6}, "400 °C": {"r²SCAN": 11.0, "PBEsol": 12.4, "RPBE": 12.1, "spread": 1.4}}, "in_r²SCAN": {"with_no_vacancy": {"distance_from_the_site_Å": 0.1, "neighbours": {"C": {"count": 5, "shortest_Å": 2.13, "mean_Å": 2.22}, "Ta": {"count": 9, "shortest_Å": 2.75, "mean_Å": 3.12}}, "charge_e": 2.27, "volume_Å³": 5.1, "moment_μB": 0.0}, "at_the_start": {"neighbours": {"C": {"count": 4, "shortest_Å": 1.97, "mean_Å": 2.09}, "Ta": {"count": 7, "shortest_Å": 2.75, "mean_Å": 3.13}}, "charge_e": 2.35, "volume_Å³": 5.2, "moment_μB": 0.0, "atoms_near": "C 1.50 -1.18 0.50; C -0.41 1.50 -1.38; C -1.18 -0.83 1.55; C -0.73 -1.60 -1.32; Ta -2.00 0.01 -1.89; C -1.38 1.94 1.43; Ta 0.93 -2.78 -0.60; Ta -2.94 0.63 0.78; Ta -1.86 -2.48 0.37; C 1.39 1.62 2.48; Ta 0.66 -2.14 2.40; Ta -0.79 0.74 3.15; Ta 1.09 2.94 -1.16; C -2.44 -0.82 2.30"}, "at_the_top": {"neighbours": {"C": {"count": 3, "shortest_Å": 1.99, "mean_Å": 2.12}, "Ta": {"count": 7, "shortest_Å": 2.72, "mean_Å": 3.11}}, "charge_e": 2.25, "volume_Å³": 5.8, "moment_μB": 0.0, "atoms_near": "C 1.45 -1.28 0.47; C -0.42 1.42 -1.48; C -0.73 -1.67 -1.35; C -1.38 -1.15 1.71; C -1.26 1.78 1.34; Ta -2.00 -0.09 -1.83; Ta -2.90 0.41 0.84; Ta -0.44 0.64 2.98; Ta 0.91 -2.88 -0.66; Ta -1.91 -2.64 0.23; Ta 1.08 2.84 -1.23; Ta 0.61 -2.29 2.29; C 1.60 1.60 2.39; Ta -1.94 2.91 -0.45; C 2.88 1.76 -1.19; C -2.29 -0.67 2.69"}, "moving_most_across_the_top": "C, 3.6 Å from the guest", "at_the_end": {"neighbours": {"C": {"count": 5, "shortest_Å": 1.9, "mean_Å": 2.07}, "Ta": {"count": 5, "shortest_Å": 2.85, "mean_Å": 3.17}}, "charge_e": 2.41, "volume_Å³": 4.2, "moment_μB": 0.0}, "jump_Å": 2.63, "neighbours_left_behind": 9, "other_atoms_that_moved_over_1_Å": [], "band": [[0.0, 0.0], [0.1, 0.16], [0.1, 0.31], [0.2, 0.08], [0.8, 0.15], [1.5, -0.03], [1.4, 0.03], [1.8, -0.09], [2.4, -0.88], [2.7, -0.77], [2.6, -0.83]], "band's_warnings": ["neb_end_point"], "other_bands'_tops_eV": ["0.31"], "moved_with_spin": false, "rise_in_the_cell's_pressure_from_start_to_top_GPa": 0.14, "estimated_change_at_a_relaxed_volume_eV": {"barrier": 0.01}}}, {"hop": 4, "cell": 3, "between_sites_of": "Ta", "no_binding": "The guest's places with and without the vacancy are 1.1 Å apart, so the difference between two sites might count as binding.", "doubts": ["At the start, the guest lies over 1 Å from its place in the hop of the host's own atom.", "Some of these results are doubtful; see the notes after them."], "barrier_eV": {"r²SCAN": 0.34, "PBEsol": 0.06, "RPBE": 0.25}, "end_over_start_eV": {"r²SCAN": 0.38, "PBEsol": 0.1, "RPBE": 0.28}, "substitution_energy_eV": {"r²SCAN": 2.2, "PBEsol": 2.35, "RPBE": 2.09}, "barrier_of_the_host's_own_atom_eV": {"r²SCAN": 1.77, "PBEsol": 1.96, "RPBE": 1.72}, "vacancy's_formation_energy_with_no_guest_eV": {"r²SCAN": 3.44, "PBEsol": 4.07, "RPBE": 3.24}, "log10_of_the_hop's_rate_per_s": {"100 °C": {"r²SCAN": 8.2, "PBEsol": 12.1, "RPBE": 9.6, "spread": 3.9}, "400 °C": {"r²SCAN": 10.6, "PBEsol": 12.7, "RPBE": 11.3, "spread": 2.1}}, "in_r²SCAN": {"with_no_vacancy": {"distance_from_the_site_Å": 0.4, "neighbours": {"C": {"count": 3, "shortest_Å": 2.08, "mean_Å": 2.22}, "Ta": {"count": 7, "shortest_Å": 2.87, "mean_Å": 3.08}}, "charge_e": 1.66, "volume_Å³": 8.6, "moment_μB": 0.0}, "at_the_start": {"neighbours": {"C": {"count": 2, "shortest_Å": 1.98, "mean_Å": 2.02}, "Ta": {"count": 5, "shortest_Å": 2.81, "mean_Å": 2.99}}, "charge_e": 1.68, "volume_Å³": 9.9, "moment_μB": 0.0, "atoms_near": "C -1.60 0.80 0.83; C 0.65 -0.46 -1.91; C 0.45 -2.69 0.39; Ta 1.49 -1.38 1.94; Ta 1.84 -2.01 -1.04; Ta -1.25 -0.17 2.65; Ta -0.63 0.81 -2.95; Ta -2.36 1.94 -0.75; C -2.62 0.44 -2.18; C 1.44 2.50 -1.90; C 2.29 2.36 1.17; Ta 2.44 0.74 -2.43"}, "at_the_top": {"neighbours": {"C": {"count": 3, "shortest_Å": 2.01, "mean_Å": 2.13}, "Ta": {"count": 7, "shortest_Å": 2.97, "mean_Å": 3.13}}, "charge_e": 2.17, "volume_Å³": 6.2, "moment_μB": 0.0}, "moving_most_across_the_top": "C, 4.5 Å from the guest", "at_the_end": {"neighbours": {"C": {"count": 3, "shortest_Å": 2.03, "mean_Å": 2.12}, "Ta": {"count": 6, "shortest_Å": 2.97, "mean_Å": 3.08}}, "charge_e": 2.21, "volume_Å³": 6.0, "moment_μB": 0.0}, "jump_Å": 2.14, "neighbours_left_behind": 4, "other_atoms_that_moved_over_1_Å": [], "band": [[0.0, 0.0], [0.1, 0.08], [0.3, 0.09], [0.8, 0.31], [1.4, 0.42], [1.9, 0.47], [2.1], [2.1, 0.47]], "moved_with_spin": false, "rise_in_the_cell's_pressure_from_start_to_top_GPa": -0.4, "estimated_change_at_a_relaxed_volume_eV": {"barrier": 0.02}}, "notes_on_the_results": {"doubts": ["The end lies under 0.05 eV below the top, on the band or in the single points, so the guest may fall straight back."]}}], "run_times": ["r²SCAN relaxations and elastic bands in our DFT code, for a hop into a vacancy, 8 runs (111 atoms): 25 to 83 s each on one H200.", "searches for lower electronic states, and single points in r²SCAN, PBEsol and RPBE, in our DFT code, 14 runs (111 to 112 atoms): 33 to 118 s each on one H200.", "a search for paths on the learned potential PET-MAD-S 1.6, 4 runs (111 atoms): 63 to 607 s each on 4 vCPUs (AMD EPYC, Intel Xeon).", "r²SCAN relaxations in our DFT code, of a guest on the host's site, 4 runs (112 atoms): 225 to 298 s each on 8 vCPUs (AMD EPYC).", "r²SCAN relaxation of an element's crystal in our DFT code, 2 runs (1 atoms): 6 to 11 s each on 8 vCPUs (AMD EPYC).", "PBEsol relaxation of an element's crystal in our DFT code, 2 runs (1 atoms): 5 to 8 s each on 8 vCPUs (AMD EPYC).", "RPBE relaxation of an element's crystal in our DFT code, 2 runs (1 atoms): 6 to 9 s each on 8 vCPUs (AMD EPYC).", "searches for lower electronic states, and single points in r²SCAN, PBEsol and RPBE, in our DFT code (112 atoms): 33 s on one H100."]}